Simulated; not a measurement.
{"step": "Ni(tmeda)Cl2* + H* → Ni(tmeda)Cl* + HCl*", "abbreviations": {"tmeda": "tetramethylethylenediamine, C6H16N2"}, "face": "NiSi(111)", "about": "Part of a network of reactions for the thermal atomic layer deposition of NiSi on itself. The slab was cut from the crystal at rev-vdW-DF2's lattice (a = 5.156, b = 3.364, c = 5.600 Å), and is 8.2 Å thick, with its lowest 57% of atoms held and Ni and Si outermost. In rev-vdW-DF2 it had the lowest surface energy, by only 1 to 3%, of 39 endings of 9 low-index faces that aren't polar, each in its smallest cell, at chemical potentials midway between those of the film's equilibria with its two neighbouring solids. In rev-vdW-DF2's tests of this slab with Cl, CO and an adatom, a finer k-mesh than the energies' moved an energy of adsorption by up to 0.01 eV (0.8%), a wider cell (where the site was the same) by 0.009 eV (0.7%), and more held layers by 0.03 eV (2.3%), where the percentages are of those energies' mean size.", "method": "Plane-wave PAW DFT in our DFT code. rev-vdW-DF2 made the structures and vibrations, from starts that learned potentials proposed, and r²SCAN+rVV10, optB88-vdW and RPBE are single points on those structures. optB88-vdW is close kin to rev-vdW-DF2, so their agreement shows little, and RPBE has no dispersion, so it binds large fragments too weakly. A star marks what is adsorbed. Each fragment is alone in its cell on a clean face, where a film that grows is crowded and rough. Energies are electronic, with no zero-point energy unless they say so. The slab is Ni56Si64, with its lowest 68 atoms held, in a cell of 1.54 nm² by 27.5 Å, with a dipole correction. Its k-mesh is 2×2 shifted for structures and 3×3 shifted for energies, which are extrapolated from a Gaussian smearing of 0.2 eV. Each energy had a search for lower electronic states. rev-vdW-DF2's also tested for a magnet, and the other methods have spin only where it found one. Wavenumbers are with the slab held still, so by the reduced mass the stretch of a bond to one of its atoms is too low, by up to about half where that atom is much the lighter. Reactants and products are each at their lowest found, and apart, from runs that aren't among those timed here. For a metal complex that any cycle doses, a whole silane, H2, O2, O3 and N2O, that is only among the forms in which it lands from the gas. Atoms count as bonded within 1.22 times the sum of their covalent radii plus 0.1 Å, and hollows of different stacking aren't told apart.", "search": "The learned potential PET-MAD began 36 scans and 80 guesses with the bonds half made, and refined the lowest. Another learned potential climbed from 32 copies of the lowest tops. DFT tried 2 of the lowest paths, and a lower one may exist. Moves between sites and conformers are taken to be faster than the step. One calculator jumped between all these structures, which is the likely cause of any warning on its trajectory's energy.", "known_errors": ["Against 15 barriers of small molecules on Ru, Rh, Ir and NiAl, derived from measurements (three are those of functionals that match molecular beams, one of them RPBE), the mean absolute error was 0.41 eV (46% of the mean size) in rev-vdW-DF2, 0.50 (55%) in r²SCAN+rVV10, 0.35 (39%) in optB88-vdW and 0.16 (18%) in RPBE. On average rev-vdW-DF2 put the 7 from the gas 0.56 eV (77%) too low, the 5 splittings on the surface 0.29 eV (31%) too low and the 3 recombinations 0.28 eV (22%) too high. In rev-vdW-DF2, 29 differences between them of over 0.2 eV (0.87 on average) were 58% off, and 86% had the right sign. So rev-vdW-DF2 missed our pass mark (0.2 eV and 25%, with differences under 50% off and 85% right in sign). RPBE met it. Trends between faces are barely tested. No measured case had a halogen, a precursor or a large ligand, or was on Mo or a silicide.", "In all 26 whole reactions that were checked against tabulated enthalpies (of metal halides, carbonyls and RuO₄), all four methods put the way from the gaseous precursor to the film too far uphill, by a mean 1.6 to 1.9 eV a molecule (47% to 57% of the mean size). Their spread doesn't show this error, and how it's shared among the steps is unknown.", "A random 162 steps were searched again on PET-MAD alone, about three times as hard and from another seed. In rev-vdW-DF2 its top was over 0.1 eV lower (about 14% of a typical barrier) in 24, and that much higher in 11. Only 10 of the lower ones were converged saddles that lead to the products, and those were at most 0.5 eV lower.", "As a test of the program alone, VASP made r²SCAN+rVV10 single points on the same structures for 1099 steps of smaller fragments without spin. Its barriers differed from our DFT code's by a mean 0.004 eV (0.6% of their mean size), and by at most 0.03."], "outcome": "On the lowest proposed path DFT couldn't converge this step's saddle, so the barrier is only an estimate, which may be too high or too low. The top is no stationary point: DFT relaxed it with its reacting coordinates held where PET-MAD's path was highest, and with springs on any other bond within the adsorbate that was about to part. ", "reaction_energy_eV": {"rev-vdW-DF2": -0.47, "r²SCAN+rVV10": -0.11, "optB88-vdW": -0.25, "RPBE": -0.22, "range": "0.36 eV, 137% of their mean size (0.36 eV without RPBE)", "signs": "agree"}, "in_rev-vdW-DF2": {"apart": {"Ni(tmeda)Cl2*": "Ni to 1 Si; Cl to 1 Si (×2)", "H*": "H to 1 Si", "Ni(tmeda)Cl*": "Ni to 2 Ni and 3 Si; N to 1 Si; Cl to 1 Si", "HCl*": "no bond to the slab"}, "at_the_top": {"bonds_to_the_slab_Å": {"Ni1–Si(s)": [2.37, 2.4], "Ni1–Ni(s)": [2.48], "Cl26–Si(s)": [2.22], "Cl27–Si(s)": [2.18], "H28–Si(s)": [1.67]}, "own_bonds_Å": {"Ni1–N6": 2.17, "C2–N6": 1.48, "N6–C7": 1.48, "N6–C11": 1.48, "C11–C14": 1.51, "C14–N17": 1.47, "N17–C18": 1.47, "N17–C22": 1.47, "Ni1–Cl27": 2.52, "Cl26–H28": 1.64}, "bader_charge_e": -1.17, "bader_charges_e": {"Ni1": 0.25, "C2": 0.28, "N6": -0.94, "C7": 0.3, "C11": 0.31, "C14": 0.32, "N17": -0.94, "C18": 0.31, "C22": 0.29, "Cl26": -0.61, "Cl27": -0.7}, "work_function_eV": {"clean": 4.92, "with_it": 3.72}, "d_band_centre_of_the_bonded_atoms_when_clean_eV": -1.9, "largest_move_of_a_slab_atom_Å": 0.31, "structure_Å": "Ni1 0.00 0.00 1.43; C2 2.69 -0.42 2.79; H3 2.50 -1.46 2.48; H4 3.33 -0.41 3.69; H5 3.23 0.08 1.97; N6 1.42 0.31 3.04; C7 1.78 1.72 3.30; H8 2.22 2.16 2.39; H9 0.89 2.28 3.58; H10 2.53 1.77 4.12; C11 0.78 -0.23 4.27; H12 1.52 -0.25 5.09; H13 -0.02 0.47 4.55; C14 0.22 -1.61 4.04; H15 -0.13 -2.04 5.00; H16 1.01 -2.28 3.67; N17 -0.87 -1.59 3.05; C18 -2.13 -1.17 3.70; H19 -2.92 -1.10 2.94; H20 -2.42 -1.92 4.46; H21 -2.03 -0.19 4.18; C22 -1.07 -2.94 2.54; H23 -1.90 -2.94 1.80; H24 -1.34 -3.65 3.35; H25 -0.15 -3.30 2.05; Cl26 0.02 3.96 1.78; Cl27 -1.96 1.45 2.07; H28 0.54 5.35 1.09; Si(s) -1.27 -0.94 -0.38; Ni(s) -0.20 1.20 -0.73; Si(s) 1.69 0.18 -0.22; Si(s) 0.18 3.42 -0.37; Si(s) -2.35 1.30 -0.07; Si(s) 0.76 6.37 -0.21"}}, "notes": ["Whatever has over nine atoms other than H is in a wider cell than the rest. Each energy is taken against its own cell's clean slab.", "Past the top further bonds part, to give Ni(tmeda)* + HCl* + Cl*, so the path doesn't end at the equation's products, and any backward rate follows only from detailed balance."], "run_times": ["a search for a fragment's poses with the learned potential PET-MAD (147 atoms): 1,884 s on 16 vCPUs (AMD EPYC).", "a search for a step's saddles with the learned potential PET-MAD (148 atoms): 5,169 s on 16 vCPUs (AMD EPYC).", "rev-vdW-DF2 search for a saddle and its ends in our DFT code, with the learned potential PET-MAD choosing the steps (148 atoms): 12,563 s on 16 vCPUs (Intel Xeon).", "rev-vdW-DF2 relaxation of a slab in our DFT code (120 atoms): 55 s on 16 vCPUs (AMD EPYC).", "rev-vdW-DF2 single point on a slab in our DFT code, with a search for lower electronic states, 2 runs (120 atoms): 36 to 471 s each on 16 vCPUs (AMD EPYC).", "r²SCAN+rVV10 single point on a slab in our DFT code, with a search for lower electronic states, 2 runs (120 to 148 atoms): 214 to 311 s each on 16 vCPUs (AMD EPYC).", "optB88-vdW single point on a slab in our DFT code, with a search for lower electronic states, 2 runs (120 to 148 atoms): 69 to 92 s each on 16 vCPUs (AMD EPYC).", "RPBE single point on a slab in our DFT code, with a search for lower electronic states, 2 runs (120 to 148 atoms): 54 to 88 s each on 16 vCPUs (AMD EPYC).", "searches for saddles and their ends with a learned potential, and not DFT (148 atoms): 28 s on one shared H100.", "rev-vdW-DF2 single point on a slab in our DFT code, with a search for lower electronic states (148 atoms): 383 s on 32 vCPUs (AMD EPYC).", "rev-vdW-DF2 force constants of an adsorbate by finite differences in our DFT code, 5 runs (148 atoms): 1,776 to 3,344 s each on 16 vCPUs (AMD EPYC)."]}